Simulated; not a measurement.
{"reaction": "Bi(hmds)3 → Bi(hmds)2 + hmds", "what": "Loss of hmds from tris(bis(trimethylsilyl)amido)bismuth as a radical, in the gas", "ligands": {"hmds": "bis(trimethylsilyl)amido"}, "about": "Each species is calculated as one uncharged molecule in vacuum, in its lowest form found, whatever its form in a real solid, liquid or vapour. Molecules are chosen to fill series, and some have never been made.", "series": ["Loss of hmds from M(hmds)3 as a radical, in the gas", "Loss of X from BiX3 as a radical, in the gas", "Loss of hmds from Bi(hmds)Z2 as a radical, in the gas"], "method": {"program": "The DFT code, in Gaussian basis sets, with all electrons and scalar relativity (X2C).", "structures": "Shapes, conformers and spins were searched with the learned potential OrbMol-v2. The lowest few of each spin were then relaxed in PBE0-D3(BJ), which also gave the harmonic vibrations. That used x2c-TZVPPall on C and H, and the energies' basis on other atoms.", "energies": "Single points on those structures, each with a search for lower electronic states, in x2c-TZVPPall (quadruple zeta from K on) with added diffuse functions, and with no counterpoise correction. Open shells are unrestricted, and so is a singlet where that lowers it. Each species has the spin that is lowest in ωB97M-V, which is the main method. ωB97M(2) is a double hybrid.", "thermal_terms": "An ideal gas at 1 bar, of rigid rotors with PBE0-D3(BJ)'s unscaled harmonic vibrations. The entropy of modes under about 100 cm⁻¹ is damped by Grimme's formula. Only one conformer counts, so entropies and free energies of floppy molecules are rough. All the methods share these terms, and the spin–orbit shift.", "charges_and_bond_orders": "Intrinsic charges and spin populations come from the DFT code's own form of intrinsic atomic orbitals, and bond orders are Wiberg–Mayer indices in similar orbitals.", "spin_orbit_coupling": "Its shift is that of self-consistent two-component PBE0, in a triple-zeta basis with spin–orbit core potentials on heavy atoms. A light degenerate radical has its first-order lowering instead, and a free F, Cl or Br atom has its hydride's shift plus that lowering (an atom's from the DFT code's built-in PBE atom)."}, "check_against_measurements": "This reaction counts as unchecked, as the check had too few cases like it. On 36 measured main-group bond enthalpies (nearly all to H, halogens or alkyls, and none of them to Ga or In), ωB97M-V is off by a mean of 10 kJ/mol (3.1%), and passes the marks that were set beforehand.", "check_of_the_search": "Of 139 random reactions that were searched again, with 2.5 times the effort and other random starts, 0 of 263 species and 2 of 32 saddles came out over 4 kJ/mol lower. The largest fall in a barrier was 41 kJ/mol (13%). The reaction enthalpies moved by a mean of 0.1 kJ/mol (0.04%). That leaves out 1 whose repeat hadn't ended.", "products_less_reactants": {"enthalpy_at_298_K_kJ_per_mol": {"ωB97M-V": 233.7, "PBE0-D3(BJ)": 228.9, "r²SCAN-D4": 209.5, "ωB97M(2)": 239.0}, "agreement": "The 4 values agree on its sign. They span 30 kJ/mol, or 13% of ωB97M-V's.", "its_parts_kJ_per_mol": {"ωB97M-V electronic energy": 260.0, "spin–orbit shift": -14.8, "PBE0-D3(BJ) zero-point energy": -16.0, "heating to 298 K": 4.6}, "PBE0-D3(BJ)_entropy_at_298_K_J_per_mol_K": 286, "ωB97M-V_Gibbs_energy_at_1_bar_kJ_per_mol": {"298 K": 148, "500 K": 91, "700 K": 34}, "D3(BJ)_dispersion's_part_of_PBE0's_value_kJ_per_mol": 74.9}, "the_broken_bond_in_PBE0-D3(BJ)": {"ligand": "hmds", "distances_Å": {"Bi–N": 2.183}, "bond_order": 0.77, "relaxed_force_constant_N_per_m": 180, "ligand's_intrinsic_charge_e": -0.41, "ligand's_Bader_charge_e": -0.54, "electronic_energy_to_part_the_unrelaxed_fragments_kJ_per_mol": 308, "their_relaxation_afterwards_kJ_per_mol": {"the rest": -34, "the ligand": -20}}, "ceilings_on_the_rate": {"method": "A rough ceiling, as no path was searched: the equilibrium constant, times the rate at which the two products would rejoin if every collision of hard spheres 5 Å across did so, and at most kT/h. A barrier to rejoining, a change of spin or the need to line up makes the real rate lower, perhaps by powers of ten. It's the forward rate alone, in the high-pressure limit, so a small molecule at a reactor's pressure can be far slower, and a surface far faster. The rates aren't checked against measurements, and an error of 10 kJ/mol changes one 8-fold at 300 °C. The methods share their entropies, whose error can be tenfold too, and isn't in the spread.", "200 °C": {"log10_of_the_rate_per_s": {"ωB97M-V": -1.3, "PBE0-D3(BJ)": -0.8, "r²SCAN-D4": 1.4, "ωB97M(2)": -1.9}, "spread_across_methods_in_powers_of_ten": 3.3, "in_ωB97M-V": {"set_by": "the products' parting", "ΔH_kJ_per_mol": 232, "log10_of_the_prefactor_of_exp(−ΔH/RT)_per_s": 24.3}}, "300 °C": {"log10_of_the_rate_per_s": {"ωB97M-V": 3.1, "PBE0-D3(BJ)": 3.6, "r²SCAN-D4": 5.3, "ωB97M(2)": 2.7}, "spread_across_methods_in_powers_of_ten": 2.7, "in_ωB97M-V": {"set_by": "the products' parting", "ΔH_kJ_per_mol": 231, "log10_of_the_prefactor_of_exp(−ΔH/RT)_per_s": 24.2}}, "400 °C": {"log10_of_the_rate_per_s": {"ωB97M-V": 6.2, "PBE0-D3(BJ)": 6.6, "r²SCAN-D4": 8.1, "ωB97M(2)": 5.8}, "spread_across_methods_in_powers_of_ten": 2.3, "in_ωB97M-V": {"set_by": "the products' parting", "ΔH_kJ_per_mol": 230, "log10_of_the_prefactor_of_exp(−ΔH/RT)_per_s": 24.1}}}, "species": [{"species": "Bi(hmds)3", "name": "tris(bis(trimethylsilyl)amido)bismuth", "formula": "C18H54BiN3Si6", "spin": "singlet", "starts_relaxed": {"by the learned potential": 52, "by DFT, until clearly higher": 1}, "in_PBE0-D3(BJ)": {"bonds_to_the_centre": [{"ligand": "hmds", "count": 3, "distances_Å": {"Bi–N": 2.183}, "bond_order": 0.77, "relaxed_force_constant_N_per_m": 180, "ligand's_intrinsic_charge_e": -0.41}], "angles_degrees": {"N–Bi–N": [104]}, "centre's_charge_e": {"intrinsic": 1.23, "Bader": 1.61}, "dipole_moment_D": 1.74, "highest_filled_level_eV": -6.33, "orbital_gap_eV": 5.49, "zero_point_energy_kJ_per_mol": 1809.3, "entropy_at_298_K_J_per_mol_K": 1101, "strongest_harmonic_infrared_bands_[cm⁻¹,km/mol]": [[797, 237], [871, 1523], [941, 1441], [1272, 310], [1284, 263]], "atoms_Å": "Bi 0.000 0.000 0.000; C 3.293 3.258 0.515; Si 2.662 1.561 1.011; C 3.626 1.026 2.529; C 3.161 0.348 -0.347; N 0.937 1.513 1.265; Si 0.268 2.289 2.680; C -1.538 2.725 2.489; C 1.157 3.905 3.040; C 0.472 1.232 4.219; H 4.269 3.161 0.032; H 3.418 3.904 1.384; H 2.625 3.764 -0.182; H 3.323 0.031 2.863; H 4.693 0.991 2.292; H 3.501 1.714 3.367; H 4.228 0.500 -0.533; H 3.039 -0.696 -0.045; H 2.653 0.494 -1.302; H -2.144 1.856 2.243; H -1.899 3.144 3.432; H -1.678 3.478 1.713; H 2.201 3.770 3.326; H 1.120 4.590 2.192; H 0.650 4.388 3.880; H -0.006 0.257 4.130; H 1.527 1.064 4.444; H 0.026 1.739 5.079; C 1.758 2.918 -2.823; Si -0.021 2.724 -2.253; C -1.089 3.340 -3.671; C -0.325 3.897 -0.832; N -0.403 1.064 -1.863; Si -0.748 -0.051 -3.159; C -2.408 0.255 -3.980; C -0.749 -1.827 -2.517; C 0.560 -0.014 -4.505; H 1.942 2.348 -3.735; H 1.964 3.969 -3.041; H 2.480 2.591 -2.076; H -2.155 3.247 -3.453; H -0.871 4.401 -3.820; H -0.889 2.832 -4.615; H -1.386 3.946 -0.586; H -0.003 4.898 -1.129; H 0.225 3.608 0.061; H -2.346 1.061 -4.712; H -2.729 -0.646 -4.509; H -3.186 0.517 -3.264; H -1.436 -2.014 -1.689; H -1.075 -2.464 -3.345; H 0.246 -2.171 -2.226; H 0.590 0.942 -5.030; H 1.555 -0.206 -4.098; H 0.344 -0.788 -5.246; C -4.817 0.358 1.582; Si -3.521 0.230 0.226; C -4.186 -1.019 -1.009; C -3.464 1.907 -0.592; N -1.979 -0.262 0.884; Si -1.946 -1.461 2.151; C -2.958 -2.984 1.725; C -2.568 -0.817 3.800; C -0.186 -2.093 2.413; H -4.516 1.047 2.373; H -5.060 -0.602 2.039; H -5.736 0.746 1.133; H -5.140 -0.669 -1.412; H -3.514 -1.181 -1.851; H -4.361 -1.986 -0.534; H -2.713 1.954 -1.378; H -3.253 2.691 0.137; H -4.442 2.115 -1.034; H -2.834 -3.736 2.509; H -4.024 -2.766 1.647; H -2.633 -3.426 0.781; H -3.657 -0.823 3.843; H -2.234 0.200 4.003; H -2.202 -1.457 4.607; H -0.212 -2.756 3.283; H 0.552 -1.318 2.633; H 0.178 -2.689 1.573"}}, {"species": "Bi(hmds)2", "name": "bis(bis(trimethylsilyl)amido)bismuth", "formula": "C12H36BiN2Si4", "spin": "doublet", "⟨S²⟩_in_ωB97M-V": 0.753, "starts_relaxed": {"by the learned potential": 48, "by DFT, until clearly higher": 1}, "in_PBE0-D3(BJ)": {"bonds_to_the_centre": [{"ligand": "hmds", "count": 2, "distances_Å": {"Bi–N": 2.158}, "bond_order": 0.84, "relaxed_force_constant_N_per_m": 207, "ligand's_intrinsic_charge_e": -0.39}], "angles_degrees": {"N–Bi–N": [101]}, "centre's_charge_e": {"intrinsic": 0.78, "Bader": 1.05}, "centre's_intrinsic_spin_population": 0.92, "dipole_moment_D": 1.12, "highest_filled_level_eV": -5.18, "orbital_gap_eV": 2.83, "zero_point_energy_kJ_per_mol": 1200.9, "entropy_at_298_K_J_per_mol_K": 859, "strongest_harmonic_infrared_bands_[cm⁻¹,km/mol]": [[869, 762], [950, 396], [965, 486], [1267, 224], [1276, 210]], "atoms_Å": "Bi 0.000 0.000 0.000; C 4.894 -0.536 0.644; Si 3.213 0.249 0.930; C 3.142 0.815 2.713; C 3.146 1.753 -0.188; N 1.911 -0.840 0.548; Si 2.068 -2.570 0.499; C 0.410 -3.383 0.150; C 3.207 -3.137 -0.881; C 2.702 -3.251 2.127; H 5.659 0.175 0.968; H 5.047 -1.457 1.208; H 5.065 -0.749 -0.412; H 2.195 1.317 2.915; H 3.234 -0.030 3.400; H 3.954 1.514 2.932; H 2.246 2.349 -0.042; H 4.002 2.403 0.013; H 3.188 1.456 -1.238; H -0.354 -3.153 0.895; H 0.561 -4.467 0.160; H 0.011 -3.128 -0.835; H 2.910 -2.692 -1.834; H 4.249 -2.876 -0.700; H 3.150 -4.223 -0.987; H 1.975 -3.092 2.925; H 3.639 -2.782 2.432; H 2.883 -4.326 2.044; C -0.414 1.737 4.606; Si -0.881 0.653 3.148; C -0.100 -1.023 3.438; C -2.740 0.400 3.140; N -0.340 1.354 1.647; Si -0.487 3.055 1.313; C -0.479 3.389 -0.536; C -2.115 3.750 1.941; C 0.905 4.032 2.101; H -0.781 1.276 5.527; H -0.840 2.740 4.550; H 0.670 1.835 4.692; H -0.394 -1.381 4.428; H -0.427 -1.769 2.711; H 0.988 -0.971 3.400; H -3.035 -0.235 2.300; H -3.281 1.343 3.051; H -3.069 -0.092 4.059; H -1.319 2.903 -1.040; H 0.439 3.085 -1.042; H -0.592 4.467 -0.687; H -2.961 3.260 1.455; H -2.240 3.643 3.019; H -2.168 4.817 1.708; H 1.883 3.701 1.749; H 0.892 3.929 3.188; H 0.804 5.095 1.865"}}, {"species": "hmds", "name": "bis(trimethylsilyl)aminyl radical", "formula": "C6H18NSi2", "smiles": "C[Si](C)(C)[N][Si](C)(C)C", "spin": "doublet", "⟨S²⟩_in_ωB97M-V": 0.754}], "run_times": ["search over shapes, conformers and spins, with the learned potential OrbMol-v2, 3 runs (27 to 82 atoms): 36 to 2,060 s each on 4 vCPUs (AMD EPYC, Intel Xeon).", "PBE0-D3(BJ) relaxations and vibrations, in the DFT code (82 atoms): 91 s on one H200.", "single points in four functionals, with PBE0's charges and bond orders, in the DFT code (82 atoms): 64 s on one H200.", "PBE0-D3(BJ) relaxations and vibrations, in the DFT code (55 atoms): 763 s on 32 vCPUs (Intel Xeon).", "single points in four functionals, with PBE0's charges and bond orders, in the DFT code (55 atoms): 430 s on 32 vCPUs (AMD EPYC).", "PBE0-D3(BJ) relaxations and vibrations, in the DFT code (27 atoms): 251 s on 8 vCPUs (AMD EPYC).", "single points in four functionals, with PBE0's charges and bond orders, in the DFT code (27 atoms): 218 s on 8 vCPUs (AMD EPYC).", "PBE0 single points without and with spin–orbit coupling, in the DFT code (82 atoms): 194 s on 32 vCPUs (Intel Xeon).", "PBE0 single points without and with spin–orbit coupling, in the DFT code (55 atoms): 345 s on 16 vCPUs (AMD EPYC).", "PBE0 single points without and with spin–orbit coupling, in the DFT code (27 atoms): 136 s on 8 vCPUs (AMD EPYC).", "PBE0-D3(BJ) single points of the two unrelaxed fragments, in the DFT code (55 atoms): 29 s on 32 vCPUs (Intel Xeon)."]}